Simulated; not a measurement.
{"formula": "Mg4Rh5Sn", "space_group": "P4/mmm", "property": "Bader charges", "method": {"name": "r²SCAN, with Bader's analysis of the density", "program": "our DFT code", "known_error": "In our tests on over 100 crystals, our DFT code's and VASP's mean charges of an element differed by 0.01 e in the median, and by about 0.3 e at most, in perchlorates, where our DFT code's match a calculation with all the electrons."}, "notes": ["Sites are numbered by element in the order of the structure's list, and are given only where an element's atoms differ by 0.05 e or more.", "A Bader charge is not an oxidation state: in a salt it's usually smaller, and in an alloy it also counts how the atoms share the space.", "Our own script averages the atoms' charges, and gives any maximum of the density on a bond between two like atoms of a non-metal or metalloid to those atoms.", "Electrons between the atoms, as in an electride, count as an atom's unless the density has a maximum there.", "The values leave out spin–orbit coupling."], "structure": {"cell": {"a": 3.129, "c": 15.486}, "sites": [["Mg", "2g", 0, 0, 0.0981], ["Mg", "2g", 0, 0, 0.2925], ["Rh", "1c", 0.5, 0.5, 0], ["Rh", "2h", 0.5, 0.5, 0.1966], ["Rh", "2h", 0.5, 0.5, 0.4004], ["Sn", "1b", 0, 0, 0.5]], "relaxed_in": "r²SCAN", "starting_structure": "a calculated one from the Alexandria database"}, "values": {"mean_charges_e": {"Mg": 1.59, "Rh": -1.42, "Sn": 0.75}, "charges_of_unlike_sites_e": {"Rh1": -1.58, "Rh2": -1.65, "Rh3": -1.11}, "mean_basin_volumes_Å3": {"Mg": 5.2, "Rh": 23.2, "Sn": 14.9}}, "ground_state": {"method": "r²SCAN", "program": "our DFT code", "energy_above_hull_meV_per_atom": 75, "magnetic_order": "none"}, "run_times": {"this_property": ["Our DFT code, r²SCAN single point with Bader charges (10 atoms, 576 k-points): 22 s on 4 vCPUs (AMD EPYC)."]}}